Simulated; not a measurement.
{"formula": "GdPoI", "space_group": "Pmmn", "property": "Bader charges", "method": {"name": "r²SCAN+rVV10, with Bader's analysis of the density", "program": "our DFT code", "known_error": "In our tests on over 100 crystals, our DFT code's and VASP's mean charges of an element differed by 0.01 e in the median, and by about 0.3 e at most, in perchlorates, where our DFT code's match a calculation with all the electrons."}, "notes": ["A Bader charge is not an oxidation state: in a salt it's usually smaller, and in an alloy it also counts how the atoms share the space.", "Our own script averages the atoms' charges, and gives any maximum of the density on a bond between two like atoms of a non-metal or metalloid to those atoms.", "The values leave out spin–orbit coupling.", "The remaining notes are on the crystal's structure and ground state.", "Nearly all the compounds of Po from which the hull is built are copies of like elements' compounds, so a missing competing phase is likelier than usual.", "Without spin–orbit coupling, the gap in r²SCAN+rVV10 of a compound of Pb, Bi or Po can be far wider than the real one, as it is in PbTe and Bi₂Te₃.", "With spin–orbit coupling a gap in r²SCAN+rVV10 is usually too narrow, so it needn't be nearer the real one than the gap without.", "r²SCAN+rVV10 can choose the wrong magnetic order, or give one to a crystal that really has none."], "caution": "The crystal's structure or ground state is in some doubt; see the notes after the results.", "values": {"mean_charges_e": {"Gd": 1.75, "Po": -1.1, "I": -0.65}, "mean_basin_volumes_Å3": {"Gd": 19.1, "Po": 49.3, "I": 51.2}}, "structure": {"origin_choice": 2, "cell": {"a": 4.4, "b": 6.295, "c": 8.687}, "sites": [["Gd", "2a", 0.25, 0.25, 0.1358], ["Po", "2b", 0.25, 0.75, 0.1296], ["I", "2b", 0.25, 0.75, 0.6187]], "relaxed_in": "r²SCAN+rVV10", "starting_structure": "a guess, made by putting other elements into another crystal's structure, with its cell estimated from like compounds, by learned potentials and a fit to DFT's volumes"}, "ground_state": {"method": "r²SCAN+rVV10", "program": "our DFT code", "energy_above_hull_meV_per_atom": 9, "magnetic_order": "antiferromagnetic"}, "notes_on_the_results": {"notes": ["The remaining notes are on the crystal's structure and ground state.", "The crystal's relaxation moved far from the starting structure."]}, "run_times": {"this_property": ["Our DFT code, r²SCAN+rVV10 single point with Bader charges (12 atoms, 72 k-points, spin-polarised): 33 s on 16 vCPUs (AMD EPYC)."]}}